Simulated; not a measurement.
{"series": "Core levels after adsorption of HF on the metals, nitrides and oxides that meet in selective deposition", "what_changes": "the surface", "about": "These values are gathered from the members' own records, and the series may have further members that aren't given here. A pair of members is compared in the methods that have both. The methods disagree on it if two put it in opposite orders, each by more than any stated margin, and it's otherwise too close to tell if one is within that margin. Signs are counted likewise. A percentage is null where the mean size is within the margin. Agreement between methods doesn't show that they're right.", "quantities": [{"quantity": "F 1s binding energy from the Fermi level, in eV", "methods_and_checks": ["Plane-wave PAW DFT in VASP 6.6.1, as the difference of total energies with and without a core hole, corrected on a surface for the hole's periodic images. Each functional takes the same structure, which r²SCAN+rVV10 in our DFT code relaxed, mostly from a learned potential's proposal. Each element's binding energies are tied to one measured line, so the functionals' agreement on their size shows little, and it's their changes between members that test them. The runs have a frozen core, and on our test molecules r²SCAN's 2p shifts of Al, Si, P and S were on average 6 to 7% larger than all-electron PySCF's, by up to 0.6 eV, and some metals' were off by as large a share or more. A small shift whose initial- and final-state parts nearly cancel can be off by a larger one. A member with unlike atoms of an element gives the sort that its note names. Unless the quantity names an element, that atom can be of another element from one member to the next, as the one that binds comes first. Outside metals each face has its own zero, its vacuum level, so a change of binding energy between faces includes that of their potentials, and spectra wouldn't show it as it stands. Members can differ in their site and coverage, and their own records have the known errors."], "members": [{"member": "Ru(0001), with a quarter layer of O in hcp hollows (2×2)", "note": "1s of F in HF, bonded to H, and to Ru of the surface; its sort is unchecked against measurements", "r²SCAN": 686.45, "RPBE": 686.36, "PBEsol": 686.26}, {"member": "bare Mo(110)", "note": "1s of F in HF, bonded to H, and to Mo of the surface; its sort is unchecked against measurements", "r²SCAN": 686.1, "RPBE": 686.04, "PBEsol": 686.04}, {"member": "Mo(110), with half a layer of O in threefold hollows (2×1)", "note": "1s of F in HF, bonded to H, and to Mo of the surface; its sort is unchecked against measurements", "r²SCAN": 686.08, "RPBE": 686.02, "PBEsol": 685.97}, {"member": "bare W(110)", "note": "1s of F in HF, bonded to H, and to W of the surface; its sort is unchecked against measurements", "r²SCAN": 686.2, "RPBE": 686.16, "PBEsol": 686.18}], "agreement": {"margin": 0.1, "all methods": {"on_each_member's_sign": {"agree": 4, "disagree": 0}, "on_each_pair's_order": {"agree": 3, "disagree": 0, "too_close_to_tell": 3}}, "RPBE against r²SCAN": {"on_each_member's_sign": {"agree": 4, "disagree": 0}, "on_each_pair's_order": {"agree": 4, "disagree": 0, "too_close_to_tell": 2}, "mean_difference": -0.0625, "mean_absolute_difference_as_percent_of_the_mean_size": 0.0, "mean_absolute_difference_in_changes_between_members_as_percent_of_their_mean_size": 12.4}, "PBEsol against r²SCAN": {"on_each_member's_sign": {"agree": 4, "disagree": 0}, "on_each_pair's_order": {"agree": 3, "disagree": 0, "too_close_to_tell": 3}, "mean_difference": -0.095, "mean_absolute_difference_as_percent_of_the_mean_size": 0.0, "mean_absolute_difference_in_changes_between_members_as_percent_of_their_mean_size": 46.3}}}, {"quantity": "shift from free HF's F bonded to H, in eV", "methods_and_checks": ["Plane-wave PAW DFT in VASP 6.6.1, as the difference of total energies with and without a core hole, corrected on a surface for the hole's periodic images. Each functional takes the same structure, which r²SCAN+rVV10 in our DFT code relaxed, mostly from a learned potential's proposal. Each element's binding energies are tied to one measured line, so the functionals' agreement on their size shows little, and it's their changes between members that test them. The runs have a frozen core, and on our test molecules r²SCAN's 2p shifts of Al, Si, P and S were on average 6 to 7% larger than all-electron PySCF's, by up to 0.6 eV, and some metals' were off by as large a share or more. A small shift whose initial- and final-state parts nearly cancel can be off by a larger one. A member with unlike atoms of an element gives the sort that its note names. Unless the quantity names an element, that atom can be of another element from one member to the next, as the one that binds comes first. Outside metals each face has its own zero, its vacuum level, so a change of binding energy between faces includes that of their potentials, and spectra wouldn't show it as it stands. Members can differ in their site and coverage, and their own records have the known errors."], "members": [{"member": "Ru(0001), with a quarter layer of O in hcp hollows (2×2)", "note": "1s of F in HF, bonded to H, and to Ru of the surface; counted from free HF's F bonded to H; its sort is unchecked against measurements", "r²SCAN": -2.65, "RPBE": -2.93, "PBEsol": -2.75}, {"member": "bare Mo(110)", "note": "1s of F in HF, bonded to H, and to Mo of the surface; counted from free HF's F bonded to H; its sort is unchecked against measurements", "r²SCAN": -3.57, "RPBE": -3.83, "PBEsol": -3.53}, {"member": "Mo(110), with half a layer of O in threefold hollows (2×1)", "note": "1s of F in HF, bonded to H, and to Mo of the surface; counted from free HF's F bonded to H; its sort is unchecked against measurements", "r²SCAN": -3.13, "RPBE": -3.38, "PBEsol": -3.19}, {"member": "bare W(110)", "note": "1s of F in HF, bonded to H, and to W of the surface; counted from free HF's F bonded to H; its sort is unchecked against measurements", "r²SCAN": -3.19, "RPBE": -3.47, "PBEsol": -3.21}, {"member": "β-Si₃N₄(0001) with 6.0 NH₂ and 6.0 NH per nm²", "note": "1s of F in HF (which has no bond to the surface), bonded to H; counted from free HF's F bonded to H; its sort is unchecked against measurements", "r²SCAN": -5.36, "HSE06": -5.45, "PBEsol": -5.38}, {"member": "hydroxylated α-Al₂O₃(0001), with 15.3 bridging OH per nm²", "note": "1s of F in HF (which has no bond to the surface), bonded to H; counted from free HF's F bonded to H; its sort is unchecked against measurements", "r²SCAN": -4.56, "HSE06": -4.64, "PBEsol": -4.58}, {"member": "hydroxylated monoclinic HfO₂(-111), with 2.3 terminal OH and 2.3 bridging OH per nm²", "note": "1s of F in HF, bonded to H, and to Hf of the surface; counted from free HF's F bonded to H; its sort is unchecked against measurements", "r²SCAN": -2.59, "HSE06": -2.63, "PBEsol": -2.71}, {"member": "amorphous SiO₂ with 4.1 OH per nm²", "note": "1s of F in HF (which has no bond to the surface), bonded to H; counted from free HF's F bonded to H; its sort is unchecked against measurements", "r²SCAN": -1.66, "HSE06": -1.69, "PBEsol": -1.74}, {"member": "α-cristobalite SiO₂(101) with 4.9 single silanols per nm²", "note": "1s of F in HF (which has no bond to the surface), bonded to H; counted from free HF's F bonded to H; its sort is unchecked against measurements", "r²SCAN": -1.79, "HSE06": -1.83, "PBEsol": -1.86}], "agreement": {"margin": 0.1, "all methods": {"on_each_member's_sign": {"agree": 9, "disagree": 0}, "on_each_pair's_order": {"agree": 34, "disagree": 0, "too_close_to_tell": 2}}, "PBEsol against r²SCAN": {"on_each_member's_sign": {"agree": 9, "disagree": 0}, "on_each_pair's_order": {"agree": 34, "disagree": 0, "too_close_to_tell": 2}, "mean_difference": -0.05, "mean_absolute_difference_as_percent_of_the_mean_size": 1.9, "mean_absolute_difference_in_changes_between_members_as_percent_of_their_mean_size": 4.1}, "HSE06 against r²SCAN": {"on_each_member's_sign": {"agree": 5, "disagree": 0}, "on_each_pair's_order": {"agree": 10, "disagree": 0}, "mean_difference": -0.056, "mean_absolute_difference_as_percent_of_the_mean_size": 1.8, "mean_absolute_difference_in_changes_between_members_as_percent_of_their_mean_size": 1.6}, "RPBE against r²SCAN": {"on_each_member's_sign": {"agree": 4, "disagree": 0}, "on_each_pair's_order": {"agree": 5, "disagree": 0, "too_close_to_tell": 1}, "mean_difference": -0.268, "mean_absolute_difference_as_percent_of_the_mean_size": 8.5, "mean_absolute_difference_in_changes_between_members_as_percent_of_their_mean_size": 3.9}}}, {"quantity": "shift from the substrate's own line, of a surface atom that the species has changed, in eV", "methods_and_checks": ["Plane-wave PAW DFT in VASP 6.6.1, as the difference of total energies with and without a core hole, corrected on a surface for the hole's periodic images. Each functional takes the same structure, which r²SCAN+rVV10 in our DFT code relaxed, mostly from a learned potential's proposal. Each element's binding energies are tied to one measured line, so the functionals' agreement on their size shows little, and it's their changes between members that test them. The runs have a frozen core, and on our test molecules r²SCAN's 2p shifts of Al, Si, P and S were on average 6 to 7% larger than all-electron PySCF's, by up to 0.6 eV, and some metals' were off by as large a share or more. A small shift whose initial- and final-state parts nearly cancel can be off by a larger one. A member with unlike atoms of an element gives the sort that its note names. Unless the quantity names an element, that atom can be of another element from one member to the next, as the one that binds comes first. Outside metals each face has its own zero, its vacuum level, so a change of binding energy between faces includes that of their potentials, and spectra wouldn't show it as it stands. Members can differ in their site and coverage, and their own records have the known errors."], "members": [{"member": "Ru(0001), with a quarter layer of O in hcp hollows (2×2)", "note": "3d5/2 of surface Ru bonded to 9 Ru, and to F of the species; its sort is unchecked against measurements", "r²SCAN": -0.4, "RPBE": -0.38, "PBEsol": -0.35}, {"member": "bare Mo(110)", "note": "3d5/2 of surface Mo bonded to 10 Mo, and to F of the species; its sort is unchecked against measurements", "r²SCAN": -0.07, "RPBE": -0.1, "PBEsol": -0.08}, {"member": "Mo(110), with half a layer of O in threefold hollows (2×1)", "note": "3d5/2 of surface Mo bonded to O and 10 Mo, and to F of the species; its sort is unchecked against measurements", "r²SCAN": 0.18, "RPBE": 0.13, "PBEsol": 0.14}, {"member": "bare W(110)", "note": "4f7/2 of surface W bonded to 10 W, and to F of the species; its sort is unchecked against measurements", "r²SCAN": -0.06, "RPBE": -0.06, "PBEsol": -0.05}, {"member": "hydroxylated monoclinic HfO₂(-111), with 2.3 terminal OH and 2.3 bridging OH per nm²", "note": "4f7/2 of surface Hf bonded to 6 O, and to F of the species; its sort is unchecked against measurements", "r²SCAN": 0.3, "HSE06": 0.32, "PBEsol": 0.29}], "agreement": {"margin": 0.1, "all methods": {"on_each_member's_sign": {"agree": 3, "disagree": 0, "too_close_to_tell": 2}, "on_each_pair's_order": {"agree": 9, "disagree": 0, "too_close_to_tell": 1}}, "PBEsol against r²SCAN": {"on_each_member's_sign": {"agree": 3, "disagree": 0, "too_close_to_tell": 2}, "on_each_pair's_order": {"agree": 9, "disagree": 0, "too_close_to_tell": 1}, "mean_difference": 0.0, "mean_absolute_difference_as_percent_of_the_mean_size": 11.9, "mean_absolute_difference_in_changes_between_members_as_percent_of_their_mean_size": 12.1}, "RPBE against r²SCAN": {"on_each_member's_sign": {"agree": 2, "disagree": 0, "too_close_to_tell": 2}, "on_each_pair's_order": {"agree": 5, "disagree": 0, "too_close_to_tell": 1}, "mean_difference": -0.015, "mean_absolute_difference_as_percent_of_the_mean_size": 14.1, "mean_absolute_difference_in_changes_between_members_as_percent_of_their_mean_size": 13.7}}}, {"quantity": "F 1s binding energy from the clean face's vacuum level, in eV", "methods_and_checks": ["Plane-wave PAW DFT in VASP 6.6.1, as the difference of total energies with and without a core hole, corrected on a surface for the hole's periodic images. Each functional takes the same structure, which r²SCAN+rVV10 in our DFT code relaxed, mostly from a learned potential's proposal. Each element's binding energies are tied to one measured line, so the functionals' agreement on their size shows little, and it's their changes between members that test them. The runs have a frozen core, and on our test molecules r²SCAN's 2p shifts of Al, Si, P and S were on average 6 to 7% larger than all-electron PySCF's, by up to 0.6 eV, and some metals' were off by as large a share or more. A small shift whose initial- and final-state parts nearly cancel can be off by a larger one. A member with unlike atoms of an element gives the sort that its note names. Unless the quantity names an element, that atom can be of another element from one member to the next, as the one that binds comes first. Outside metals each face has its own zero, its vacuum level, so a change of binding energy between faces includes that of their potentials, and spectra wouldn't show it as it stands. Members can differ in their site and coverage, and their own records have the known errors."], "members": [{"member": "β-Si₃N₄(0001) with 6.0 NH₂ and 6.0 NH per nm²", "note": "1s of F in HF (which has no bond to the surface), bonded to H; its sort is unchecked against measurements", "r²SCAN": 688.95, "HSE06": 688.86, "PBEsol": 688.93}, {"member": "hydroxylated α-Al₂O₃(0001), with 15.3 bridging OH per nm²", "note": "1s of F in HF (which has no bond to the surface), bonded to H; its sort is unchecked against measurements", "r²SCAN": 689.75, "HSE06": 689.67, "PBEsol": 689.73}, {"member": "hydroxylated monoclinic HfO₂(-111), with 2.3 terminal OH and 2.3 bridging OH per nm²", "note": "1s of F in HF, bonded to H, and to Hf of the surface; its sort is unchecked against measurements", "r²SCAN": 691.72, "HSE06": 691.68, "PBEsol": 691.6}, {"member": "amorphous SiO₂ with 4.1 OH per nm²", "note": "1s of F in HF (which has no bond to the surface), bonded to H; its sort is unchecked against measurements", "r²SCAN": 692.65, "HSE06": 692.62, "PBEsol": 692.57}, {"member": "α-cristobalite SiO₂(101) with 4.9 single silanols per nm²", "note": "1s of F in HF (which has no bond to the surface), bonded to H; its sort is unchecked against measurements", "r²SCAN": 692.52, "HSE06": 692.48, "PBEsol": 692.45}], "agreement": {"margin": 0.1, "all methods": {"on_each_member's_sign": {"agree": 5, "disagree": 0}, "on_each_pair's_order": {"agree": 10, "disagree": 0}}, "HSE06 against r²SCAN": {"on_each_member's_sign": {"agree": 5, "disagree": 0}, "on_each_pair's_order": {"agree": 10, "disagree": 0}, "mean_difference": -0.056, "mean_absolute_difference_as_percent_of_the_mean_size": 0.0, "mean_absolute_difference_in_changes_between_members_as_percent_of_their_mean_size": 1.6}, "PBEsol against r²SCAN": {"on_each_member's_sign": {"agree": 5, "disagree": 0}, "on_each_pair's_order": {"agree": 10, "disagree": 0}, "mean_difference": -0.062, "mean_absolute_difference_as_percent_of_the_mean_size": 0.0, "mean_absolute_difference_in_changes_between_members_as_percent_of_their_mean_size": 2.6}}}]}